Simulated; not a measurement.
{"formula": "Mn2NiPt8", "space_group": "C2/m", "property": "Bader charges", "method": {"name": "r²SCAN, with Bader's analysis of the density", "program": "our DFT code", "known_error": "In our tests on over 100 crystals, our DFT code's and VASP's mean charges of an element differed by 0.01 e in the median, and by about 0.3 e at most, in perchlorates, where our DFT code's match a calculation with all the electrons."}, "notes": ["Sites are numbered by element in the order of the structure's list, and are given only where an element's atoms differ by 0.05 e or more.", "A Bader charge is not an oxidation state: in a salt it's usually smaller, and in an alloy it also counts how the atoms share the space.", "Our own script averages the atoms' charges, and gives any maximum of the density on a bond between two like atoms of a non-metal or metalloid to those atoms.", "Electrons between the atoms, as in an electride, count as an atom's unless the density has a maximum there.", "The values leave out spin–orbit coupling.", "The remaining notes are on the crystal's structure and ground state.", "r²SCAN can give a metal moments that are too large, or that the real one lacks, and can choose the wrong order."], "caution": "The crystal's structure or ground state is in some doubt; see the notes after the results.", "structure": {"cell": {"a": 14.005, "b": 3.91, "c": 6.165, "beta": 105.85}, "sites": [["Mn", "4i", 0.274, 0, 0.3579], ["Ni", "2a", 0, 0, 0], ["Pt", "4i", 0.0936, 0, 0.4465], ["Pt", "4i", 0.1801, 0, 0.9147], ["Pt", "4i", 0.3617, 0, 0.8109], ["Pt", "4i", 0.4534, 0, 0.2721]], "relaxed_in": "r²SCAN", "starting_structure": "a calculated one from the Alexandria database"}, "values": {"mean_charges_e": {"Mn": 1.05, "Ni": 0.54, "Pt": -0.33}, "charges_of_unlike_sites_e": {"Pt1": -0.37, "Pt2": -0.34, "Pt3": -0.38, "Pt4": -0.23}, "mean_basin_volumes_Å3": {"Mn": 9.8, "Ni": 10.2, "Pt": 16.6}}, "ground_state": {"method": "r²SCAN", "program": "our DFT code", "energy_above_hull_meV_per_atom": 78, "magnetic_order": "ferrimagnetic"}, "notes_on_the_results": {"notes": ["The remaining notes are on the crystal's structure and ground state.", "In its magnetic order, a distortion shifts atoms by up to 0.02 Å, which is averaged out in the structure that is given."]}, "run_times": {"this_property": ["Our DFT code, r²SCAN single point with Bader charges, with its SCF unconverged (11 atoms, 600 k-points, spin-polarised): 7.7 min on 16 vCPUs (AMD EPYC).", "Our DFT code, r²SCAN single point with Bader charges (11 atoms, 600 k-points, spin-polarised): 7.5 min on 32 vCPUs (Intel Xeon).", "Together these used 6.0 vCPU-hours."]}}